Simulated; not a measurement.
{"formula": "C14H18Br2N2", "space_group": "P1", "property": "orbital make-up of the electronic states", "method": {"name": "r²SCAN+rVV10, with Löwdin's projections of the states", "program": "our DFT code", "known_error": "In our tests on 61 crystals, our DFT code and VASP agreed within 0.05 eV on a centre and 1 point on a share nine times in ten, but another choice of orbitals often changes a share by 10 to 60% of itself, and typically moves a centre by 0.1 eV, or by 0.3 for an early metal's d and 0.7 for a metal's p."}, "notes": ["Our DFT code projects the states on free atoms' orbitals, made orthogonal by Löwdin's method, and our own script averages over energy, so counts and shares are approximate.", "A shell's centre is the mean energy of the middle 80% of its filled states, over all its element's atoms, and its marks are the means around their 10% and 90% points. Its count includes its share of the bonds, so a formally empty shell has one too.", "Energies are from the valence-band top, and states are counted down to −12 eV. A shell may have gaps between its marks, so its centre is a mean and needn't be a level. Weight in a distant band can pull a mark far out, and the centre too.", "The shares of the highest filled and the lowest empty state are means over any states that are degenerate with them. Those within 0.3 eV can differ, since a flatter band nearby can outweigh that state.", "The rest of the states lies in shells that aren't named, such as most elements' outer s, or in no orbital, as between the atoms.", "These states are calculated without spin–orbit coupling, which would split Br 4p.", "The remaining notes are on the crystal's structure and ground state.", "In a crystal of molecules, the gap in r²SCAN+rVV10 was typically 35 to 45% narrower than by G₀W₀ in our tests."], "caution": "Some of these results are doubtful; see the notes after them.", "structure": {"cell": {"a": 6, "b": 7.184, "c": 9.678, "alpha": 94.96, "beta": 103.68, "gamma": 113.85}, "sites": [["C", "1a", 0, 0, 0], ["C", "1a", 0.0214, 0.5025, 0.8446], ["C", "1a", 0.1205, 0.4394, 0.7238], ["C", "1a", 0.174, 0.9437, 0.238], ["C", "1a", 0.2142, 0.0382, 0.117], ["C", "1a", 0.3851, 0.9876, 0.357], ["C", "1a", 0.4681, 0.1685, 0.1224], ["C", "1a", 0.6651, 0.2063, 0.242], ["C", "1a", 0.7205, 0.7782, 0.1236], ["C", "1a", 0.7587, 0.8744, 0.0045], ["C", "1a", 0.7958, 0.5381, 0.765], ["C", "1a", 0.8341, 0.1697, 0.4899], ["C", "1a", 0.9058, 0.3801, 0.5808], ["C", "1a", 0.925, 0.8117, 0.2392], ["H", "1a", 0.0287, 0.0687, 0.9065], ["H", "1a", 0.1669, 0.3094, 0.7416], ["H", "1a", 0.1657, 0.6431, 0.9223], ["H", "1a", 0.2892, 0.5693, 0.7159], ["H", "1a", 0.3651, 0.9232, 0.453], ["H", "1a", 0.5064, 0.2377, 0.0304], ["H", "1a", 0.5295, 0.6795, 0.1264], ["H", "1a", 0.5686, 0.24, 0.6446], ["H", "1a", 0.571, 0.4256, 0.5454], ["H", "1a", 0.5958, 0.8516, 0.9149], ["H", "1a", 0.6495, 0.508, 0.8197], ["H", "1a", 0.7784, 0.0453, 0.5502], ["H", "1a", 0.8642, 0.3055, 0.2544], ["H", "1a", 0.8562, 0.6926, 0.7397], ["H", "1a", 0.8968, 0.7409, 0.3321], ["H", "1a", 0.9597, 0.5002, 0.5168], ["H", "1a", 0.9579, 0.3778, 0.904], ["H", "1a", 0.9985, 0.1772, 0.4567], ["N", "1a", 0.6192, 0.116, 0.358], ["N", "1a", 0.6849, 0.3843, 0.6253], ["Br", "1a", 0.3181, 0.9849, 0.7158], ["Br", "1a", 0.374, 0.5308, 0.3794]], "relaxed_in": "r²SCAN+rVV10", "starting_structure": "a measured one from the Crystallography Open Database"}, "values": {"filled_shells": {"C 2p": {"electrons_per_atom": 2.9, "centre_eV": -5.14, "lower_mark_eV": -9.5, "upper_mark_eV": -1.9}, "H 1s": {"electrons_per_atom": 0.7, "centre_eV": -5.75, "lower_mark_eV": -10.0, "upper_mark_eV": -3.0}, "N 2p": {"electrons_per_atom": 3.2, "centre_eV": -6.94, "lower_mark_eV": -10.5, "upper_mark_eV": -3.0}, "Br 4p": {"electrons_per_atom": 5.7, "centre_eV": -0.27, "lower_mark_eV": -0.7, "upper_mark_eV": -0.1}}, "shares_within_0.3_eV_of_the_valence_band_top_percent": {"Br 4p": 90, "C 2p": 6, "N 2p": 1, "H 1s": 1, "the rest": 1}, "shares_within_0.3_eV_of_the_conduction_band_bottom_percent": {"C 2p": 81, "N 2p": 14, "Br 4p": 1, "H 1s": 1, "the rest": 3}, "shares_of_the_highest_filled_state_percent": {"Br 4p": 83, "C 2p": 15, "N 2p": 1, "the rest": 1}, "shares_of_the_lowest_empty_state_percent": {"C 2p": 80, "N 2p": 15, "H 1s": 1, "Br 4p": 1, "the rest": 4}}, "ground_state": {"method": "r²SCAN+rVV10", "program": "our DFT code", "energy_above_hull_meV_per_atom": 154, "magnetic_order": "none"}, "notes_on_the_results": {"notes": ["What a shell has below the lowest energy that is counted, as in the 2s bands of N, O and F, is left out, so its count can be short. That limit may run through a band here, so the marks and centres of N 2p may depend on it.", "The remaining notes are on the crystal's structure and ground state.", "Its volume ends 5% smaller than in the measured structure from which it began. The calculation leaves out thermal and zero-point expansion."]}, "run_times": {"this_property": ["Our DFT code, r²SCAN+rVV10 single point with density of states (36 atoms, 60 k-points, 594-point k-mesh for the density of states): 1.8 min on 16 vCPUs (AMD EPYC)."]}}